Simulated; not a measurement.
{"formula": "As2Se3", "space_group": "P2_1/c", "property": "a dopant's or impurity's charge states, levels and formation energy", "of": {"defect": "interstitial Ar"}, "series": ["Guests between the atoms in As2Se3 (P2_1/c)", "Ar between the atoms in different crystals"], "results": {"r²SCAN+rVV10": {"method": {"name": "r²SCAN+rVV10 supercell at one k-point, searched from several starting structures in PBEsol, corrected for its size, and set against HSE06's band edges, with the energies of the states that are stable or nearly so from a larger supercell of 120 atoms at four k-points", "program": "VASP 6.6.1 for the supercells and the alignment of the band edges, and our DFT code for the host's permittivities, gap in HSE06 and competing phases, with our own scripts for the search, the relaxations and the size correction", "known_error": "As it's run here, against 10 measured levels of interstitials (all in Si or Ge), this method was 0.08 eV off on average, or 7% of the gap (18% at worst), where guessing mid-gap is 27% off. Any that it didn't find in the gap (2) count as at its edge. That passed our mark. The tests of the method as it's run here weren't blind: the calculation, and our rules for which values count, were refined after results on those cases had been seen, though nothing was fitted to them. Formation energies were checked only for 8 interstitial 3d metals in Si, and were 0.43 eV (16%) from measured ones on average, and mostly too low.", "formation_energies": "They are VASP's, all lowered by 0.02 eV, which is our DFT code's difference from it on single points at a charge of 0, each with its own elements. That is because VASP's PAW files here are lighter."}, "values": {"host_band_gap_in_HSE06_eV": 2.0, "stable_charges": [2, 0, -2], "transition_levels": [{"charges": "+2/0", "above_valence_band_eV": 0.33, "below_conduction_band_eV": 1.66}, {"charges": "0/-2", "above_valence_band_eV": 1.59, "below_conduction_band_eV": 0.4}], "formation_energy_with_fermi_level_at_valence_band_top_eV": {"+2": 1.11, "+1": 1.6, "0": 1.78, "-1": 3.62, "-2": 4.97}, "formation_energy_with_fermi_level_in_mid_gap_eV": 1.78, "growth_for_these_energies": {"favours_the_defect": "most", "chemical_potentials_from_elements_at_0_K_eV": {"Ar": 0.0}, "in_equilibrium_with": ["elemental Ar"]}}, "bader_charges": {"method": "Bader's partition of r²SCAN+rVV10's density in our DFT code, on VASP's structures and spins, in units of e. They are usually much smaller than formal charges.", "by_the_cell's_charge": {"+2": {"guest": -0.04, "nearest_neighbours": [{"element": "As", "count": 4, "in_the_perfect_crystal": 0.54}, {"element": "Se", "count": 6, "mean_charge": -0.29, "in_the_perfect_crystal": -0.34}]}, "0": {"guest": -0.06, "nearest_neighbours": [{"element": "As", "count": 1, "mean_charge": 0.51, "in_the_perfect_crystal": 0.55}, {"element": "Se", "count": 6, "mean_charge": -0.34, "in_the_perfect_crystal": -0.34}]}, "−2": {"guest": -0.06, "nearest_neighbours": [{"element": "As", "count": 3, "mean_charge": 0.47, "in_the_perfect_crystal": 0.54}, {"element": "Se", "count": 6, "mean_charge": -0.39, "in_the_perfect_crystal": -0.36}]}}}, "second_code": {"method": "Our DFT code repeated the stable states in r²SCAN+rVV10 as single points on VASP's structures and spins, with its own PAW files and its own energies of the elements. It then searched each for a lower electronic state, with the spin free and the atoms held. The structures, the band edges, any change in a larger supercell and any hydrogen-like estimate are taken from the first calculation, so those aren't checked.", "levels_above_valence_band": {"(+2/0)": {"VASP_eV": 0.33, "dft_eV": 0.33, "difference_as_percent_of_the_gap": 0.1}, "(0/−2)": {"VASP_eV": 1.59, "dft_eV": 1.61, "difference_as_percent_of_the_gap": 0.6}}, "formation_energy_from_the_elements_in_mid_gap": {"VASP_eV": 1.8, "dft_eV": 1.78, "difference_as_percent": -1.2}, "search_by_charge": {"+2": "It found no state more than 0.05 eV lower.", "0": "It found no state more than 0.05 eV lower.", "−2": "It found no state more than 0.05 eV lower."}}}, "HSE06": {"method": {"name": "HSE06 supercell at one k-point, with the atoms relaxed from where r²SCAN+rVV10 left them after a search in PBEsol, and corrected for its size, with r²SCAN+rVV10's changes of energy in a larger supercell of 120 atoms at four k-points", "program": "Our DFT code, after the semilocal runs in VASP 6.6.1, with our own scripts for the search, the relaxations and the size correction", "known_error": "As it's run here, against 9 measured levels of interstitials (all in Si or Ge), this method was 0.13 eV off on average, or 12% of the gap (28% at worst), where guessing mid-gap is 26% off. Any that it didn't find in the gap (2) count as at its edge. That missed our pass mark, since it lacked over a fifth of the levels. It gave no value for 1 more. The tests of the method as it's run here weren't blind: the calculation, and our rules for which values count, were refined after results on those cases had been seen, though nothing was fitted to them."}, "values": {"host_band_gap_eV": 2.04, "stable_charges": [2, 0, -2], "transition_levels": [{"charges": "+2/0", "above_valence_band_eV": 0.37, "below_conduction_band_eV": 1.67}, {"charges": "0/-2", "above_valence_band_eV": 1.71, "below_conduction_band_eV": 0.33}]}}, "DD-RSH-CAM": {"method": {"name": "DD-RSH-CAM supercell at one k-point, with the atoms relaxed from where r²SCAN+rVV10 left them after a search in PBEsol, and corrected for its size, with r²SCAN+rVV10's changes of energy in a larger supercell of 120 atoms at four k-points", "program": "Our DFT code, after the semilocal runs in VASP 6.6.1, with our own scripts for the search, the relaxations and the size correction", "known_error": "As it's run here, against 9 measured levels of interstitials (all in Si or Ge), this method was 0.23 eV off on average, or 20% of the gap (54% at worst), and mostly too high, where guessing mid-gap is 26% off. Any that it didn't find in the gap (2) count as at its edge. That missed our pass mark, since it lacked over a fifth of the levels. It gave no value for 1 more. The tests of the method as it's run here weren't blind: the calculation, and our rules for which values count, were refined after results on those cases had been seen, though nothing was fitted to them."}, "values": {"host_band_gap_eV": 2.16, "stable_charges": [2, 0, -2], "transition_levels": [{"charges": "+2/0", "above_valence_band_eV": 0.43, "below_conduction_band_eV": 1.73}, {"charges": "0/-2", "above_valence_band_eV": 1.78, "below_conduction_band_eV": 0.38}]}}}, "formation_energy_from_the_elements_in_mid_gap": {"about": "The guest comes from its element at 0 K, and any atom that it replaces returns to its own, so no compound limits their chemical potentials. The Fermi level is in the middle of HSE06's gap, and each method has its own lowest charge there. The elements have r²SCAN's structures and magnetic orders in each method, but for weak moments and moves worth under 0.05 eV, and any change that r²SCAN found in a larger supercell is added in each. Unless it's noted otherwise, the r²SCAN and rev-vdW-DF2 values are VASP's, shifted by our DFT code's difference from it on single points in r²SCAN. The HSE06 value comes from the same code and supercells as its levels, with no dispersion forces. The rev-vdW-DF2 value comes from single points in VASP on r²SCAN's structures and spins, at each charge within 0.5 eV of the lowest in r²SCAN. HSE06's and rev-vdW-DF2's formation energies haven't been checked against measurements.", "r²SCAN+rVV10": {"program": "VASP, shifted towards our DFT code", "charge": 0, "energy_eV": 1.78}, "HSE06": {"program": "our DFT code", "charge": 0, "energy_eV": 2.08, "by_charge_with_fermi_level_at_valence_band_top_eV": {"+2": 1.34, "0": 2.08, "−2": 5.5}}, "rev-vdW-DF2": {"program": "VASP, shifted towards our DFT code", "charge": 0, "energy_eV": 1.6}, "agreement": {"on_the_sign": "they agree", "spread_eV": 0.48, "spread_as_percent_of_the_mean_size": 26}}, "explaining_quantities": {"about": "These are for the first supercell, and the charges that came out stable, except those whose energy is only an estimate. Each functional relaxes from the last one's structure, and stops once it's predicted to gain under 8 meV more (16 in r²SCAN, after its first step), so distances may be a few hundredths of an Å off its own minimum, or still the last one's. One k-point can split bonds that should be equal, by as much as 6% for a soft centre in a narrow gap, and so a splitting of that size doesn't show a real distortion. A guest's move off its site may be false too. Orbitals are Kohn–Sham ones at the supercell's one k-point, which misses the band edges, and count from that functional's own valence-band top with no correction for the cell's charge, so they aren't transition levels. The nearest atoms needn't all be bonded.", "host_band_edges_on_r²SCAN+rVV10's_structure_with_the_mean_potentials_aligned": {"r²SCAN+rVV10": {"valence_band_top_eV": 0.0, "conduction_band_bottom_eV": 1.48}, "HSE06": {"valence_band_top_eV": -0.25, "conduction_band_bottom_eV": 1.75}}, "host_static_permittivity_in_r²SCAN_principal_values": [7.4, 12.0, 14.9], "r²SCAN+rVV10": {"moments_and_shares": "within VASP's atomic spheres", "by_charge": {"+2": {"nearest_atoms_Å": {"Se": [3.27, 3.29, 3.3, 3.34, 3.42, 3.6, 4.03, 4.06], "As": [3.31, 3.43, 3.58, 3.73]}, "largest_move_of_a_host_atom_Å": 2.38, "the_cell's_moment_μB": 0, "highest_filled_orbital": {"eV": -0.08, "percent_on_the_guest": 0}, "lowest_empty_orbital": {"eV": 1.23, "percent_on_the_guest": 1}}, "0": {"nearest_atoms_Å": {"Se": [3.01, 3.01, 3.1, 3.18, 3.25, 3.26], "As": [3.05]}, "largest_move_of_a_host_atom_Å": 1.25, "the_cell's_moment_μB": 0, "highest_filled_orbital": {"eV": -0.05, "percent_on_the_guest": 1}, "lowest_empty_orbital": {"eV": 1.54, "percent_on_the_guest": 0}}, "-2": {"nearest_atoms_Å": {"As": [2.89, 3.16, 3.23], "Se": [3.03, 3.06, 3.09, 3.35, 3.45, 3.52]}, "largest_move_of_a_host_atom_Å": 1.28, "the_cell's_moment_μB": 0, "highest_filled_orbital": {"eV": 0.4, "percent_on_the_guest": 0}, "lowest_empty_orbital": {"eV": 1.52, "percent_on_the_guest": 0}}}}, "HSE06": {"moments_and_shares": "Hirshfeld's and Voronoi's, in our DFT code", "by_charge": {"+2": {"nearest_atoms_Å": {"Se": [3.28, 3.31, 3.32, 3.36, 3.43, 3.6, 4.06, 4.06], "As": [3.31, 3.45, 3.59, 3.73]}, "largest_move_of_a_host_atom_Å": 2.38, "the_cell's_moment_μB": 0, "highest_filled_orbital": {"eV": -0.09, "percent_on_the_guest": 0}, "lowest_empty_orbital": {"eV": 1.75, "percent_on_the_guest": 2}}, "0": {"nearest_atoms_Å": {"Se": [3.01, 3.05, 3.1, 3.2, 3.25, 3.26], "As": [3.07]}, "largest_move_of_a_host_atom_Å": 1.23, "the_cell's_moment_μB": 0, "highest_filled_orbital": {"eV": -0.06, "percent_on_the_guest": 1}, "lowest_empty_orbital": {"eV": 2.12, "percent_on_the_guest": 0}}, "-2": {"nearest_atoms_Å": {"As": [2.91, 3.19, 3.24], "Se": [3.03, 3.08, 3.09, 3.35, 3.5, 3.55]}, "largest_move_of_a_host_atom_Å": 1.3, "the_cell's_moment_μB": 0, "highest_filled_orbital": {"eV": 0.47, "percent_on_the_guest": 1}, "lowest_empty_orbital": {"eV": 2.09, "percent_on_the_guest": 0}}}}, "DD-RSH-CAM": {"moments_and_shares": "Hirshfeld's and Voronoi's, in our DFT code", "by_charge": {"+2": {"nearest_atoms_Å": {"Se": [3.28, 3.3, 3.31, 3.35, 3.43, 3.59, 4.07, 4.07], "As": [3.31, 3.45, 3.59, 3.73]}, "largest_move_of_a_host_atom_Å": 2.38, "the_cell's_moment_μB": 0, "highest_filled_orbital": {"eV": -0.09, "percent_on_the_guest": 0}, "lowest_empty_orbital": {"eV": 1.89, "percent_on_the_guest": 2}}, "0": {"nearest_atoms_Å": {"Se": [3.01, 3.05, 3.1, 3.19, 3.24, 3.26], "As": [3.07]}, "largest_move_of_a_host_atom_Å": 1.23, "the_cell's_moment_μB": 0, "highest_filled_orbital": {"eV": -0.06, "percent_on_the_guest": 1}, "lowest_empty_orbital": {"eV": 2.25, "percent_on_the_guest": 0}}, "-2": {"nearest_atoms_Å": {"As": [2.91, 3.19, 3.24], "Se": [3.03, 3.08, 3.09, 3.35, 3.5, 3.55]}, "largest_move_of_a_host_atom_Å": 1.3, "the_cell's_moment_μB": 0, "highest_filled_orbital": {"percent_on_the_guest": 1}, "lowest_empty_orbital": {"eV": 2.22, "percent_on_the_guest": 0}}}}}, "structure": {"host": {"relaxed_in": "r²SCAN+rVV10", "relaxed_by": "our DFT code", "cell": {"a": 4.322, "b": 9.996, "c": 12.807, "beta": 109.2}, "sites": [["As", "4e", 0.108, 0.1757, 0.4892], ["As", "4e", 0.3747, 0.1973, 0.7645], ["Se", "4e", 0.1281, 0.6193, 0.5974], ["Se", "4e", 0.3178, 0.0911, 0.3468], ["Se", "4e", 0.4401, 0.702, 0.3782]], "starting_structure": "a measured one from the Crystallography Open Database"}, "defect_in_r²SCAN+rVV10": {"supercell_vectors_Å": [[0.0, 9.996, 0.0], [0.104, 0.0, 12.094], [12.967, 0.0, 0.006]], "the_16_nearest_atoms_from_the_guest_by_charge_Å": {"+2": [["Se", -1.04, 3.1, -0.21], ["Se", 2.24, -2.38, -0.36], ["Se", -2.03, 0.72, -2.5], ["As", -2.23, 1.43, 1.98], ["Se", -2.38, -2.32, -0.37], ["Se", 2.13, -0.37, 2.65], ["As", -0.83, -3.05, 1.31], ["As", 2.68, 1.74, 1.62], ["Se", 2.17, -0.09, -2.88], ["As", 2.7, 1.92, -1.71], ["Se", -2.55, -0.69, 3.04], ["Se", -0.4, 2.4, 3.25], ["Se", 4.1, 0.72, -0.07], ["As", 0.52, 0.41, 4.3], ["As", -1.66, 3.1, -2.6], ["Se", 0.12, -3.25, -3.06]], "0": [["Se", -2.49, 1.64, -0.39], ["Se", 0.38, -2.92, -0.62], ["As", 0.93, 1.88, -2.21], ["Se", 2.71, 1.38, -0.59], ["Se", -2.18, -0.81, 2.17], ["Se", -0.11, 2.41, 2.18], ["Se", 2.38, -1.05, 1.96], ["Se", -1.92, -0.56, -3.3], ["As", -1.4, 3.59, 0.47], ["As", 1.87, -3.3, 1.23], ["As", -2.7, -2.82, 1.01], ["Se", 2.27, -0.9, -3.23], ["As", -0.46, -1.58, 3.71], ["Se", 0.25, 3.98, -1.28], ["Se", -4.05, -1.59, -0.63], ["As", -2.64, -2.64, -2.33]], "-2": [["As", -0.24, -2.54, -1.36], ["Se", 2.46, 1.56, 0.83], ["Se", -2.71, 1.18, 0.76], ["Se", -0.64, 2.14, -2.14], ["As", -0.89, -1.52, 2.63], ["As", 0.61, 2.11, 2.37], ["Se", -2.06, -1.17, -2.37], ["Se", 2.44, -0.52, -2.39], ["Se", 2.32, -2.44, 1.03], ["Se", -2.3, -2.71, 1.2], ["As", -1.9, 3.31, -0.36], ["As", 3.81, -1.47, -0.66], ["Se", -0.25, 4.06, 1.27], ["As", 1.37, -2.53, -3.27], ["As", 2.71, 3.67, -0.27], ["As", 3.72, -1.29, 2.69]]}}}, "notes": {"on all the methods": ["Where this defect is positive or negative, the Ar atom itself probably stays neutral, and the carriers lie mostly on the host's atoms, so those levels aren't Ar's own. It wasn't tested whether the same distortion would hold them without the Ar, and no barrier to it was calculated.", "Charges from +2 to −2 were calculated, in a supercell of 60 atoms whose images lie 10.0 Å apart. There, at one mean-value k-point, away from Γ, VASP relaxed 198 defect structures with PBEsol, and then, with r²SCAN+rVV10, the best at each charge that the defect held. A relaxation stops, often at its first step in the second functional, once it is predicted to gain under 4 meV more in the first or 8 meV in the second (16 after its first step), and that gain is counted. One that runs out of steps may have up to 50 meV left. The size correction (after Kumagai and Oba) uses a static permittivity of 7.4 to 14.9 by axis. Of the structures in PBEsol, 120 began from random places, at charges of +2, +1, 0, −1 and −2, and 55 of these came to no usable end. An earlier best structure at each such charge was also relaxed further in PBEsol, towards a tolerance of 0.2 meV. Where PBEsol left other forms near the best there, the lowest few were relaxed in r²SCAN+rVV10 too. Last, eight in PBEsol began from the best structure of a nearby charge. That stage, with its finds carried to nearby charges, lowered the first supercell's own state by 0.25 eV at +1. Since the first supercell's size can decide between close structures, one more of them, at a charge of 0, was relaxed in r²SCAN+rVV10 in a larger one too. No clearly lower state came of that.", "At a charge of +2, 0 and −2 at least one starting structure didn't settle, or moved atoms too far out for this cell, and is left out.", "Only its likeliest places and some random ones were calculated, so a lower one may have been missed.", "A guest that takes a host atom's site, and leaves that atom between the others, can count as this defect too, but the search often misses such forms. The values aren't compared with those of the two as separate defects, which may cost less.", "At a charge of +2 it has pushed one Se so far that it may have taken that atom's site, and left that atom as the interstitial. The two may then cost less apart.", "Only the nearest neighbours are listed, so longer bonds may be left out.", "Every value leaves out spin–orbit coupling, which in r²SCAN+rVV10 hardly changes the host's gap.", "The host was relaxed with its symmetry kept. On a coarser k-mesh that both codes took, VASP's gap with the supercell's PAW files differs from our DFT code's in HSE06 by −0.006 eV (−0.3%), and in DD-RSH-CAM by +0.011 eV (+0.5%).", "DD-RSH-CAM's share of exact exchange comes from the electronic permittivity in r²SCAN, and wasn't made self-consistent. Fitted to the screening in the random-phase approximation on r²SCAN's bands, its inverse range is 1.20 Å⁻¹.", "The search can still miss a lower structure. In 91 settled defects of a random sample, twelve further random starting structures at each charge that they held lowered the least energy at some Fermi level by over 0.1 eV in 11, in r²SCAN's first supercell. The median of those falls was 0.4 eV (17% of the gap), and the largest 1.9 eV. Counting unstable charges too, 27 of 424 states fell by over 0.1 eV. This record's search had one more round than was tested there, and how often that still misses a structure wasn't measured.", "At a charge of +1, the search's last stage replaced its earlier state, for a gain of under 0.5 eV. That earlier state could still be the lower in a larger supercell or a hybrid.", "To scale any error here, 0.1 eV is 5% of this crystal's gap in HSE06. The tests and other runs of ours that the methods' notes cite mostly used earlier builds of the programs."], "on r²SCAN+rVV10": ["Aligned by the mean electrostatic potential, HSE06's valence-band top lies 0.25 eV below r²SCAN+rVV10's, and its conduction-band bottom 0.26 eV above r²SCAN+rVV10's, whose gap is 1.48 eV with the supercell's settings. Unless it is said below, a deep level stays put while those edges move, so its depth changes by that edge's shift.", "With r²SCAN+rVV10, VASP also relaxed the states that are stable or nearly so in a larger supercell, of 120 atoms whose images lie 15.7 Å apart, and corrected them likewise. That changed their energies by +0.01 eV at +2, −0.07 eV at 0, −0.15 eV at −1 and −0.13 eV at −2. In that cell they and the perfect crystal were last relaxed with four k-points in place of one, which by itself changed their energies by up to 0.06 eV. One more state was run in that cell, but at a charge of +1, a carrier that was held in the first cell didn't stay localised there by our test, which can be too strict, so its energy is less sure. The results include those changes, while the structures and the relaxation that follows a capture are the first cell's. Any other charge takes the change of the nearest one that was repeated. Counting from the valence-band top, the first cell alone gave (+2/0) at 0.37 eV; (0/−2) at 1.62 eV.", "The level (+2/0) takes more than one electron at once (negative U), and there the charge +1 lies 0.15 eV higher. The level (0/−2) takes more than one electron at once (negative U), and there the charge −1 lies 0.25 eV higher.", "At a charge of 0, it has 6 Se at 3.01 to 3.26 Å and 1 As at 3.05 Å, and one Se atom has moved 1.3 Å away from it. At a charge of +2, it has 6 Se at 3.27 to 3.60 Å and 4 As at 3.31 to 3.73 Å, and one Se atom has moved 2.4 Å away from it, and two Se have formed a bond of 2.34 Å. At a charge of −2, it has 3 As at 2.89 to 3.23 Å and 6 Se at 3.03 to 3.52 Å, and one As atom has moved 1.3 Å away from it.", "The atoms then move, by 9.6 amu^½ Å in mass-weighted distance, and give 0.41 eV to phonons, so the emission peaks at 0.94 eV. Of that relaxation, 0.03 eV is the correction for the cell's size, mostly for the ions' polarisation beyond it. The motion and its forces are only those within the cell. By the forces that set off that motion, the phonons' mean energy is 11 meV, and so the Huang–Rhys factor is 39. That makes the band 0.15 eV wide at half its height in the cold, and 0.34 eV at 300 K. The two states' parabolas cross 0.54 eV up, which is the classical barrier to capture without light. Any error in HSE06's gap passes into these energies. That isn't among the levels above, since the state at a charge of −1 misses being stable by 0.25 eV where it comes nearest. In that state, with one unpaired electron and 47% of the atoms' spin on one As, it has 3 As at 2.85 to 3.23 Å and 5 Se at 3.00 to 3.40 Å, and one Se atom has moved 1.0 Å away from it. Stiff modes rule the phonons' mean energy, so the Huang–Rhys factor is a lower bound. In our tests of an earlier version of this method in GaN, emission peaks were 0.15 to 0.9 eV too low, or 4 to 26% of its gap.", "The supercell's shape and volume were held, and the strain around this Ar reaches its images, so the formation energies may be too high or too low.", "The chemical potentials rest on energies at 0 K in r²SCAN+rVV10, by our DFT code, of the elements, the host and any competing phases, each relaxed within its symmetry and searched for lower magnetic states in small cells. Those phases were picked from lists of known and predicted crystals by earlier calculations and learned potentials' estimates, so one may have been missed. Unmeasured cells that seem to be only the host with a little of the guest weren't counted."], "on HSE06": ["Our DFT code then relaxed the perfect cell and five of the defect's structures in HSE06, on the same lattice but without dispersion forces. The perfect cell's atoms moved by up to 0.03 Å, which gained 0.11 eV, and the defect's structures were given the same moves beforehand. The valence-band top and the gap of 2.04 eV are HSE06's by our DFT code for the crystal's own cell, whose atoms were relaxed likewise, but on a k-mesh and with its symmetry kept. That widened the gap by 0.04 eV.", "At each structure's end our DFT code searched for a lower electronic state, with the net spin free. The atoms were held in that search, so it can miss a state that is lower only once they have moved. For the states that count it found none more than 0.03 eV lower.", "With r²SCAN+rVV10, VASP also relaxed the states that are stable or nearly so in a larger supercell, of 120 atoms whose images lie 15.7 Å apart, and corrected them likewise. That changed their energies by +0.01 eV at +2, −0.07 eV at 0, −0.15 eV at −1 and −0.13 eV at −2. In that cell they and the perfect crystal were last relaxed with four k-points in place of one, which by itself changed their energies by up to 0.06 eV. One more state was run in that cell, but at a charge of +1, a carrier that was held in the first cell didn't stay localised there by our test, which can be too strict, so its energy is less sure. HSE06 wasn't run in that cell, and its energies at those charges are given the same changes. Any other charge takes the change of the nearest one that was repeated.", "As the Fermi level rises through the gap, the defect's charge goes from +2 to 0, then −2. (+2/0) lies 0.37 eV above the valence-band top and 1.67 eV below the conduction-band bottom. It takes more than one electron at once (negative U), and there the charge +1 lies 0.28 eV higher. (0/−2) lies 1.71 eV above the valence-band top and 0.33 eV below the conduction-band bottom. It takes more than one electron at once (negative U), and there the charge −1 lies 0.34 eV higher.", "Counting from the valence-band top, the study from r²SCAN+rVV10's energies, in HSE06's gap of 2.00 eV on r²SCAN's structure, has (+2/0) at 0.33 eV; (0/−2) at 1.59 eV.", "At a charge of 0, it has 6 Se at 3.01 to 3.26 Å and 1 As at 3.07 Å, and one Se atom has moved 1.2 Å away from it. At a charge of +2, it has 6 Se at 3.28 to 3.60 Å and 4 As at 3.31 to 3.73 Å, and one Se atom has moved 2.4 Å away from it, and two Se have formed a bond of 2.33 Å. At a charge of −2, it has 3 As at 2.91 to 3.24 Å and 6 Se at 3.03 to 3.55 Å, and one As atom has moved 1.3 Å away from it.", "The defect's own relaxation in HSE06 gained 0.03 eV at +2, 0.03 eV at +1, 0.02 eV at 0, 0.03 eV at −1 and 0.04 eV at −2.", "The following capture's numbers are only for information, and aren't settled, since one of its two states isn't counted as stable. At a charge of −2 the defect can capture a hole from the valence-band top, which frees 1.37 eV. The atoms then move, by 10.3 amu^½ Å in mass-weighted distance, and give 0.46 eV to phonons, so the emission peaks at 0.92 eV. Of that relaxation, 0.03 eV is the correction for the cell's size, mostly for the ions' polarisation beyond it. The motion and its forces are only those within the cell. By the forces that set off that motion, the phonons' mean energy is 10 meV, and so the Huang–Rhys factor is 48. That makes the band 0.16 eV wide at half its height in the cold, and 0.36 eV at 300 K. The two states' parabolas cross 0.46 eV up, which is the classical barrier to capture without light. Any error in HSE06's gap passes into these energies. This capture is at the level (−1/−2), 1.37 eV above the valence-band top and 0.66 eV below the conduction-band bottom. That isn't among the levels above, since the state at a charge of −1 misses being stable by 0.34 eV where it comes nearest. In that state, with one unpaired electron and 46% of the atoms' spin on one As, it has 3 As at 2.87 to 3.26 Å and 5 Se at 2.99 to 3.39 Å, and one Se atom has moved 1.1 Å away from it."], "on DD-RSH-CAM": ["Our DFT code then relaxed the perfect cell and five of the defect's structures in DD-RSH-CAM, on the same lattice but without dispersion forces. The perfect cell's atoms moved by up to 0.03 Å, which gained 0.12 eV, and the defect's structures were given the same moves beforehand. The valence-band top and the gap of 2.16 eV are DD-RSH-CAM's by our DFT code for the crystal's own cell, whose atoms were relaxed likewise, but on a k-mesh and with its symmetry kept. That widened the gap by 0.04 eV. DD-RSH-CAM's share of exact exchange falls from 100% at short range to 11% at long range, which is the inverse of the crystal's electronic permittivity, and is half way between at 0.4 Å.", "At each structure's end our DFT code searched for a lower electronic state, with the net spin free. The atoms were held in that search, so it can miss a state that is lower only once they have moved. For the states that count it found none more than 0.03 eV lower.", "With r²SCAN+rVV10, VASP also relaxed the states that are stable or nearly so in a larger supercell, of 120 atoms whose images lie 15.7 Å apart, and corrected them likewise. That changed their energies by +0.01 eV at +2, −0.07 eV at 0, −0.15 eV at −1 and −0.13 eV at −2. In that cell they and the perfect crystal were last relaxed with four k-points in place of one, which by itself changed their energies by up to 0.06 eV. One more state was run in that cell, but at a charge of +1, a carrier that was held in the first cell didn't stay localised there by our test, which can be too strict, so its energy is less sure. DD-RSH-CAM wasn't run in that cell, and its energies at those charges are given the same changes. Any other charge takes the change of the nearest one that was repeated.", "As the Fermi level rises through the gap, the defect's charge goes from +2 to 0, then −2. (+2/0) lies 0.43 eV above the valence-band top and 1.73 eV below the conduction-band bottom. It takes more than one electron at once (negative U), and there the charge +1 lies 0.27 eV higher. (0/−2) lies 1.78 eV above the valence-band top and 0.38 eV below the conduction-band bottom. It takes more than one electron at once (negative U), and there the charge −1 lies 0.34 eV higher.", "Counting from the valence-band top, the study from r²SCAN+rVV10's energies, in HSE06's gap of 2.0 eV, has (+2/0) at 0.33 eV; (0/−2) at 1.59 eV. That puts (+2/0) 1.66 eV and (0/−2) 0.40 eV below HSE06's conduction-band bottom.", "At a charge of 0, it has 6 Se at 3.01 to 3.26 Å and 1 As at 3.07 Å, and one Se atom has moved 1.2 Å away from it. At a charge of +2, it has 6 Se at 3.28 to 3.59 Å and 4 As at 3.31 to 3.73 Å, and one Se atom has moved 2.4 Å away from it, and two Se have formed a bond of 2.33 Å. At a charge of −2, it has 3 As at 2.91 to 3.24 Å and 6 Se at 3.03 to 3.55 Å, and one As atom has moved 1.3 Å away from it.", "The defect's own relaxation in DD-RSH-CAM gained 0.03 eV at +2, 0.03 eV at +1, 0.02 eV at 0, 0.03 eV at −1 and 0.04 eV at −2.", "The following capture's numbers are only for information, and aren't settled, since one of its two states isn't counted as stable. At a charge of −2 the defect can capture a hole from the valence-band top, which frees 1.44 eV. The atoms then move, by 10.3 amu^½ Å in mass-weighted distance, and give 0.44 eV to phonons, so the emission peaks at 1.00 eV. Of that relaxation, 0.03 eV is the correction for the cell's size, mostly for the ions' polarisation beyond it. The motion and its forces are only those within the cell. By the forces that set off that motion, the phonons' mean energy is 10 meV, and so the Huang–Rhys factor is 45. That makes the band 0.15 eV wide at half its height in the cold, and 0.36 eV at 300 K. The two states' parabolas cross 0.56 eV up, which is the classical barrier to capture without light. Any error in DD-RSH-CAM's gap passes into these energies. This capture is at the level (−1/−2), 1.44 eV above the valence-band top and 0.72 eV below the conduction-band bottom. That isn't among the levels above, since the state at a charge of −1 misses being stable by 0.34 eV where it comes nearest. In that state, with one unpaired electron and 46% of the atoms' spin on one As, it has 3 As at 2.87 to 3.26 Å and 5 Se at 2.99 to 3.38 Å, and one Se atom has moved 1.1 Å away from it."]}, "run_times": ["HSE06 single point, with a search for lower states, in our DFT code, 2 runs (60 to 61 atoms): 424 to 865 s each on 8 vCPUs (AMD EPYC, Intel Xeon).", "HSE06 relaxation, with a search for lower states, in our DFT code, 6 runs (60 to 61 atoms): 377 to 1,391 s each on 8 vCPUs (AMD EPYC, Intel Xeon).", "HSE06 band edges of the host in our DFT code, 2 runs (20 atoms): 47 to 55 s each on 16 vCPUs (AMD EPYC, Intel Xeon).", "HSE06 relaxation of the host's own cell in our DFT code (20 atoms): 133 s on 8 vCPUs (Intel Xeon).", "DD-RSH-CAM single point, with a search for lower states, in our DFT code, 2 runs (60 to 61 atoms): 515 to 1,037 s each on 8 vCPUs (AMD EPYC).", "DD-RSH-CAM relaxation, with a search for lower states, in our DFT code, 6 runs (60 to 61 atoms): 674 to 1,598 s each on 8 vCPUs (AMD EPYC, Intel Xeon).", "DD-RSH-CAM band edges of the host in our DFT code, 2 runs (20 atoms): 36 to 51 s each on 16 vCPUs (AMD EPYC).", "DD-RSH-CAM relaxation of the host's own cell in our DFT code (20 atoms): 84 s on 8 vCPUs (AMD EPYC).", "HSE06 single point of a reference in our DFT code (1 atoms): 5 s on 8 vCPUs (AMD EPYC).", "r²SCAN+rVV10 single point, with a search for lower states, in our DFT code, 4 runs (60 to 61 atoms): 59 to 184 s each on 8 vCPUs (AMD EPYC, Intel Xeon).", "r²SCAN+rVV10 single point of a reference in our DFT code (1 atoms): 8 s on 8 vCPUs (AMD EPYC)."]}